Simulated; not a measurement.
{"property": "core-level binding energies and their shifts (XPS)", "surface": "bare C54-TiSi₂(001)", "species": "O2 (oxygen), after a reaction on the surface. It is split into 2 × O (bonded to the surface's Si and Ti). Within the adsorbate 1 O–O bond opened. Within the slab 2 Si–Si and 3 Si–Ti bonds opened and 2 Si–Si bonds formed.", "structure_from": "r²SCAN+rVV10 in our DFT code relaxed it, after a search with a learned potential. That search was for the whole adsorbate and met this product on the way, so other products may lie lower, and the barrier to it wasn't calculated. In that functional it lies at -8.28 eV from the clean slab and the free adsorbate.", "series": ["Core levels of the products of the adsorption of light diatomic gases on bare C54-TiSi₂(001), changing the molecule", "Core levels of the products of the adsorption of oxidants on bare C54-TiSi₂(001), changing the oxidant", "Core levels of the products of the adsorption of O2 on bare silicides and aluminides, changing the compound"], "slab": "The slab was cut from the bulk crystal, with 4 atomic layers. The lowest 2 are held at the bulk's places. Here its cell has 32 Ti, 64 Si and 2 O in all, on 1.57 nm², which makes 0.64 of the added species per nm². This four-layer slab takes a slight (2×1) distortion, which is calculated and not a measured one. The clean face is metastable, as a rearranged form of a slab of 96 atoms lies about 1.1 eV lower in r²SCAN+rVV10.", "definition": "A binding energy is the energy that takes one electron out of that atom's core shell, with the other electrons relaxed and the nuclei held, as in the main line of an X-ray photoelectron spectrum (XPS). It counts from the Fermi level. For a shift from a gas, the clean face's work function is added. A shift is this line less the other, so that a positive one is a higher binding energy. Its initial-state part is the change in the depth of the shell's Kohn–Sham level without a hole, and its final-state part is the rest, which is negative where the hole is better screened. Satellites, multiplets and vibrations are left out.", "method": "Plane-wave PAW DFT in VASP 6.6.1, in r²SCAN, RPBE and PBEsol, all on that one structure, with a cutoff of 450 eV, real-space projectors, Gaussian smearing of 0.15 eV, a Γ-centred 3×3 mesh, and the Coulomb kernel cut off across the vacuum. The PAW files are Ti_sv, Si_GW and O. Each energy is the difference of two self-consistent total energies, with and without the hole (ΔSCF). The hole is spherical and has no spin, and the rest of the core is frozen. The runs have no spin. The electron goes to the Fermi level. Our own classical correction, for a charge and its mirror image with the calculated dipole, takes out the repulsion of the hole's periodic images. Charges are Bader's, from critic2, and count the hole's own. They're only a rough guide to a shift, since a hole makes its atom's basin swell, and the border between two atoms of one element moves easily. So a species' gain of Bader electrons overstates what the hole draws from the slab, most of all where its atom is bonded to the surface. A bond here is a distance within about 0.4 Å of the sum of two covalent radii.", "scale": "The calculation gives only differences, so each functional is made to match one measured line of each element, which no shift depends on: O 1s at 539.9 eV in H2O gas (as given by Ozaki et al., 2016); Si 2p3/2 at 107.1 eV in SiH4 gas (our estimate from the 107.3 eV that Ozaki et al., 2016 give for Si 2p, which we take for the doublet's centre); Ti 2p3/2 at 453.8 eV from the Fermi level in titanium (as given by the X-Ray Data Booklet).", "known_errors": "Our lab check was on faces of metals, clean and with atoms or small molecules. r²SCAN missed 19 measured shifts of the substrate's own top atoms by 0.07 eV on average, or 20% of their mean size (RPBE by 0.06 eV and PBEsol by 0.06 eV), and by 0.1 at most, and had the right sign in 15 of the 15 of 0.2 eV or more. It missed 34 binding energies by 0.20 eV on average, or 0.05% (RPBE by 0.26 eV and PBEsol by 0.27 eV), and by 0.7 at most. In a change of those from one species or surface to another it missed by 0.29 eV, or 23% of the changes' mean size. That met our own marks. It had no case like this one, with such a species on this sort of substrate, so these values' errors may be larger. The scale of Ti is set in a metallic crystal, and carries over to other materials less well. On such scales r²SCAN's binding energies of gases were off from measurements by -0.1 to +0.1 eV for Sn, -1.2 to -0.3 eV for Ti, -1.1 to -0.3 eV for Cr, +0.3 to +0.4 eV for Fe and +0.2 to +0.9 eV for Co (at most 0.3%), and no other element was tested. A distance between such a line and another element's has that error too, and shifts between like compounds should be surer. On the molecules by which we chose the PAW files, r²SCAN's shifts differed on average from those of all-electron PySCF, whose whole core relaxes, by 0.03 eV for O (2%; 8 molecules; 0.05 eV in the final-state part alone), 0.18 eV for Si (7%; 6 molecules; 0.11 eV in the final-state part alone) and 0.09 eV for Ti (3%; 3 molecules; 0.10 eV in the final-state part alone). In tests on Al, Cu or Ru, a line moved by 0.02 eV on average and 0.07 at most with the holes twice as far apart, at the same coverage (6 holes, in PBEsol); by 0.01 eV on average and 0.02 at most with a finer k-mesh (6 holes, in PBEsol); by 0.04 eV on average and 0.14 at most with a cutoff of 600 eV and exact projectors (6 holes, in r²SCAN). At the top of a tall species the holes' distance moved one by 0.11 eV. No thicker slab of a metal was tested. No shift of a surface species from a free molecule was checked against measurements, and such a one also has the error of the face's vacuum level. The lines are for this coverage, and include the field of the species in the other cells. In three PBEsol tests outside metals, a quarter of the coverage moved a line by 0.14 to 0.37 eV, or 14 to 27% of the species' change to the vacuum level. A line also depends on its structure: bonds 0.02 Å shorter moved one molecule's Hf 4f by 0.22 eV.", "substrate": {"about": "Its own lines are of a hole in a supercell of 108 atoms of the bulk crystal, at the slab's calculated lattice. The scales' crystals have lattices of their own, so even a pure metal's line can differ a little from the one that sets its scale.", "binding_energy_eV": {"Ti 2p3/2": {"r²SCAN": 453.35, "RPBE": 453.39, "PBEsol": 453.36}, "Si 2p3/2": {"r²SCAN": 98.97, "RPBE": 99.08, "PBEsol": 99.16}}, "clean_face's_work_function_eV": {"r²SCAN": 3.76, "RPBE": 3.66, "PBEsol": 3.84}, "work_function_with_the_species_in_r²SCAN_eV": 4.16}, "lines": [{"line": "O 1s", "atom": "O1", "which_is": "O, bonded to 2 Si and Ti of the surface", "atoms_like_it_with_itself": 1, "bond_lengths_ang": {"surface Si": [1.74, 1.77], "surface Ti": [2.08]}, "height_over_the_clean_face's_outermost_heavy_atom_ang": 0.8, "binding_energy_eV": {"r²SCAN": 531.43, "RPBE": 531.34, "PBEsol": 531.54}, "shifts": [{"from": "free H2O's O bonded to 2 H", "eV": {"r²SCAN": -4.71, "RPBE": -4.89, "PBEsol": -4.51}, "initial-state_part_in_r²SCAN_eV": 0.43, "final-state_part_in_r²SCAN_eV": -5.14}], "in_r²SCAN": {"bader_charge_without_and_with_the_hole_e": [-1.6, -0.99], "species'_gain_of_bader_electrons_with_the_hole": 0.41, "correction_for_the_hole's_images_already_included_eV": 0.0}}, {"line": "O 1s", "atom": "O2", "which_is": "O, bonded to Si and Ti of the surface", "atoms_like_it_with_itself": 1, "bond_lengths_ang": {"surface Si": [1.67], "surface Ti": [1.83]}, "height_over_the_clean_face's_outermost_heavy_atom_ang": 1.2, "binding_energy_eV": {"r²SCAN": 530.11, "RPBE": 530.08, "PBEsol": 530.27}, "shifts": [{"from": "free H2O's O bonded to 2 H", "eV": {"r²SCAN": -6.03, "RPBE": -6.16, "PBEsol": -5.78}, "initial-state_part_in_r²SCAN_eV": -0.66, "final-state_part_in_r²SCAN_eV": -5.37}], "in_r²SCAN": {"bader_charge_without_and_with_the_hole_e": [-1.39, -0.87], "species'_gain_of_bader_electrons_with_the_hole": 0.5, "correction_for_the_hole's_images_already_included_eV": 0.0}}, {"line": "Si 2p3/2", "atom": "Si3", "which_is": "surface Si bonded to Si and Ti, and to 2 O of the species", "atoms_like_it_with_itself": 1, "bond_lengths_ang": {"Si": [2.59], "Ti": [2.74], "species O": [1.67, 1.77]}, "height_over_the_clean_face's_outermost_heavy_atom_ang": 0.4, "binding_energy_eV": {"r²SCAN": 100.42, "RPBE": 100.43, "PBEsol": 100.51}, "shifts": [{"from": "the substrate's own line", "eV": {"r²SCAN": 1.44, "RPBE": 1.35, "PBEsol": 1.35}, "initial-state_part_in_r²SCAN_eV": 0.99, "final-state_part_in_r²SCAN_eV": 0.45}], "in_r²SCAN": {"bader_charge_without_and_with_the_hole_e": [1.28, 0.96], "correction_for_the_hole's_images_already_included_eV": 0.0}}, {"line": "Ti 2p3/2", "atom": "Ti4", "which_is": "surface Ti bonded to 5 Si, and to O of the species", "atoms_like_it_with_itself": 1, "bond_lengths_ang": {"Si": [2.51, 2.59, 2.71, 2.76, 2.76], "species O": [1.83]}, "height_over_the_clean_face's_outermost_heavy_atom_ang": 0.0, "binding_energy_eV": {"r²SCAN": 454.34, "RPBE": 454.33, "PBEsol": 454.3}, "shifts": [{"from": "the substrate's own line", "eV": {"r²SCAN": 0.99, "RPBE": 0.94, "PBEsol": 0.94}, "initial-state_part_in_r²SCAN_eV": 1.17, "final-state_part_in_r²SCAN_eV": -0.18}], "in_r²SCAN": {"bader_charge_without_and_with_the_hole_e": [1.45, 1.05], "correction_for_the_hole's_images_already_included_eV": 0.0}}, {"line": "Ti 2p3/2", "atom": "Ti5", "which_is": "surface Ti bonded to 6 Si, and to O of the species", "atoms_like_it_with_itself": 1, "bond_lengths_ang": {"Si": [2.49, 2.52, 2.55, 2.61, 2.71, 2.74], "species O": [2.08]}, "height_over_the_clean_face's_outermost_heavy_atom_ang": -0.2, "binding_energy_eV": {"r²SCAN": 453.55, "RPBE": 453.6, "PBEsol": 453.57}, "shifts": [{"from": "the substrate's own line", "eV": {"r²SCAN": 0.19, "RPBE": 0.2, "PBEsol": 0.21}, "initial-state_part_in_r²SCAN_eV": 0.42, "final-state_part_in_r²SCAN_eV": -0.23}], "in_r²SCAN": {"bader_charge_without_and_with_the_hole_e": [1.28, 0.88], "correction_for_the_hole's_images_already_included_eV": 0.0}}, {"line": "Si 2p3/2", "atom": "Si6", "which_is": "surface Si bonded to 2 Si and 2 Ti, and to O of the species", "atoms_like_it_with_itself": 1, "bond_lengths_ang": {"Si": [2.4, 2.45], "Ti": [2.58, 2.62], "species O": [1.74]}, "height_over_the_clean_face's_outermost_heavy_atom_ang": -0.1, "binding_energy_eV": {"r²SCAN": 99.8, "RPBE": 99.84, "PBEsol": 99.93}, "shifts": [{"from": "the substrate's own line", "eV": {"r²SCAN": 0.83, "RPBE": 0.76, "PBEsol": 0.78}, "initial-state_part_in_r²SCAN_eV": 0.8, "final-state_part_in_r²SCAN_eV": 0.03}], "in_r²SCAN": {"bader_charge_without_and_with_the_hole_e": [0.32, -0.33], "correction_for_the_hole's_images_already_included_eV": 0.0}}], "agreement_of_the_functionals": {"shifts_whose_sign_they_agree_on": 6, "shifts_whose_sign_they_disagree_on": 0, "their_mean_span": "0.16 eV, or 7% of the shifts' mean size"}, "clean_face's_top_atoms'_binding_energies_in_r²SCAN_eV": ["Si bonded to 2 Si and 4 Ti, 0.1 Å deep: 99.04", "Ti bonded to 8 Si, 0.1 Å deep: 453.74", "Ti bonded to 10 Si, 2.2 Å deep: 453.35", "Ti bonded to 10 Si, 2.1 Å deep: 453.68", "Si bonded to 2 Si and 5 Ti, 2.2 Å deep: 99.11"], "structure": {"about": "In Å, with z along the outward normal. The atoms with lines are numbered, and the rest of the species and the slab's nearest atoms follow.", "cell_ang": [[12.547, 0.0, 0.0], [-1.763, 12.492, 0.0], [0.0, 0.0, 18.0]], "atoms": ["O1 0.00 0.00 0.00", "O2 2.31 -0.96 0.48", "Si3 1.70 0.35 -0.35", "Ti4 2.60 -2.29 -0.74", "Ti5 -1.39 1.23 -0.93", "Si6 -0.83 -1.28 -0.85", "Si -3.16 -0.69 -0.79", "Si -0.91 -0.09 -2.99", "Si 2.58 -3.19 -3.08", "Si -1.96 2.55 -3.01", "Si -2.37 3.58 -0.86", "Ti -0.10 -2.67 -2.89", "Si 1.71 -0.62 -2.74", "Si 5.19 -2.39 -0.84", "Ti -2.43 -3.35 -0.82", "Si 0.19 3.44 -0.89", "Si 2.84 -4.97 -0.39", "Ti 2.87 2.78 -0.83", "Si -4.07 1.74 -0.72", "Si 0.55 -4.14 -0.85", "Si -2.84 -2.10 -2.94", "Ti 0.79 2.02 -2.92", "Ti 4.39 -1.10 -2.92", "Ti -3.71 0.47 -2.99", "Si 4.77 1.05 -1.09", "Si 3.41 1.55 -2.99"]}, "run_times": ["the ground state of a slab in VASP, in PBEsol and then RPBE and then r²SCAN (98 atoms): 3,172 s on 16 vCPUs (AMD EPYC).", "a core hole of a slab in VASP, in PBEsol and then RPBE and then r²SCAN, 6 runs (98 atoms): 2,163 to 2,982 s each on 16 vCPUs (AMD EPYC, Intel Xeon)."]}